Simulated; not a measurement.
{"formula": "PtGa2", "space_group": "Fm-3m", "property": "plasma frequency and Fermi velocity", "method": {"name": "r²SCAN", "program": "The DFT code and BoltzTraP2 26.3.1", "known_error": "In our tests on 28 metals, its plasma frequencies missed the measured ones by 13% in the median and were mostly too high, most of all in the magnets Fe and FeSn, at 1.7 and 2.6 times the measured."}, "notes": ["BoltzTraP2 interpolated the bands from 145 irreducible k-points. The sums over the Fermi surface are at 300 K, without spin–orbit coupling. The plasma frequency is Drude's, unscreened. All electrons are taken to have one mean free path λ, which isn't calculated. Correlations that make electrons heavier are left out."], "values": {"plasma_frequency_eV": 8.51, "rms_fermi_velocity_1e5_m_per_s": 11.6, "resistivity_times_mean_free_path_1e-16_ohm_m2": 8.1}, "structure": {"cell": {"a": 5.935}, "sites": [["Pt", "4a", 0, 0, 0], ["Ga", "8c", 0.25, 0.25, 0.25]], "relaxed_in": "r²SCAN", "starting_structure": "a measured one from the Crystallography Open Database"}, "ground_state": {"method": "r²SCAN", "program": "dft", "energy_above_hull_meV_per_atom": 0, "magnetic_order": "none"}, "run_times": {"this_property": ["r²SCAN single point with band energies, 3 runs (3 atoms, 1,024 k-points): from 2 s (bands at 56 k-points) to 8 s (bands at 320 k-points) on 4 vCPUs, summing to 12 s.", "BoltzTraP2, band interpolation and Boltzmann transport, 2 runs (3 atoms, 3 bands): 5 s (56 irreducible k-points) and 7 s (145 irreducible k-points) on 4 vCPUs (AMD EPYC).", "Together these used 96 vCPU-seconds."]}}